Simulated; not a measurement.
{"formula": "Fr2LiGaF6", "space_group": "P-3m1", "property": "spin–orbit splittings at the band edges", "method": {"name": "r²SCAN with spin–orbit coupling", "program": "dft", "known_error": "In our tests on 11 semiconductors with no atom heavier than tellurium, r²SCAN's split-off energies were typically 5% under the measured ones (in Carrier and Wei, arXiv:cond-mat/0403409), while its gaps are usually too narrow, and its spin splittings have had only one test against measurement (Sakano et al., arXiv:1205.3005)."}, "notes": ["The bands, and so the gap, were made self-consistent with spin–orbit coupling, with no atom moved.", "The crystal has an inversion, which with time reversal keeps every level twofold, so no band's spins are split.", "The remaining notes are on the crystal's structure and ground state.", "Nearly all the compounds of Fr from which the hull is built are copies of like elements' compounds, so a missing competing phase is likelier than usual.", "The gap of a halide in r²SCAN is typically 25 to 35% too narrow, by our tests.", "With spin–orbit coupling a gap in r²SCAN is usually too narrow, so it needn't be nearer the real one than the gap without."], "values": {"r²SCAN_gap_without_the_coupling_eV": 6.99, "r²SCAN_gap_with_the_coupling_eV": 6.75, "valence_top_at": "Γ", "conduction_bottom_at": "Γ", "valence_spin_splitting_meV": 0, "valence_spin_splitting_coefficient_α_eV_Å": 0, "conduction_spin_splitting_meV": 0, "conduction_spin_splitting_coefficient_α_eV_Å": 0}, "structure": {"cell": {"a": 6.377, "c": 5.077}, "sites": [["Fr", "2d", "1/3", "2/3", 0.2288], ["Li", "1a", 0, 0, 0], ["Ga", "1b", 0, 0, 0.5], ["F", "6i", 0.1356, 0.8644, 0.73]], "relaxed_in": "r²SCAN", "starting_structure": "a guess, made by putting other elements into another crystal's structure, with its cell estimated from like compounds, by learned potentials and a fit to DFT's volumes"}, "ground_state": {"method": "r²SCAN", "program": "dft", "energy_above_hull_meV_per_atom": 0, "magnetic_order": "none"}, "notes_on_the_results": {"notes": ["Without the coupling, neither edge is a threefold level that lies clear of the other bands, so no split-off energy is given."]}, "run_times": {"this_property": ["r²SCAN+SOC single point with band energies (10 atoms, 60 k-points, with a search for the band edges over many further k-points): 62 s on 16 vCPUs (Intel Xeon)."]}}